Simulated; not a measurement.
{"material": "amorphous Ta₈₄Sc₁₀Mg₆ oxide", "family": "amorphous high-κ oxides", "design": {"base": "Ta", "second": "Sc", "second_percent": 10, "third": "Mg", "third_percent": 6, "fourth": null, "fourth_percent": 0, "nitrogen": 0}, "nominal_atomic_percent": {"Mg": 1.81, "O": 69.79, "Sc": 3.02, "Ta": 25.38}, "method": "One cell of this glass, which learned potentials quenched from the melt and DFT then relaxed. One cell's values scatter about the glass's. Springs kept the hot anions from pairing. So fast a quench leaves more disorder than a real glass has, and the composition may really crystallise or unmix. VASP then calculated the cells in r²SCAN+rVV10 at one k-point, without spin. A cell counts as relaxed if no force is over 0.15 eV/Å. A learned potential proposes how the ions follow a strain or a field, and directions in which it slides are pinned. That can leave one cell's modulus a fifth too high. The moduli are Voigt's averages, an upper bound. Neighbours are counted within 1.32 times the cation's usual distance to its three nearest anions, and their means are over the cations. The mean bond length averages each kind of bond's median. The formation energy is from the elements' crystals and molecules, whose runs had their own cutoff and k-meshes, with no correction. The electrons' responses are plain r²SCAN's. The spectrum is of independent electrons on a finer mesh, with the empty bands raised by HSE06's shift. Tauc's line is fitted where α is 30,000 to 200,000 per cm, and no gap is given where it ends well below the cells' lowest transitions. The index is at 633 nm, from ε∞ in a finite field, with that spectrum's dispersion.", "check_against_measurements": {"summary": "Against measurements on dense films and bulk glasses of oxides and oxynitrides, this method's mean error, and its root-mean-square error in a change, were: density 1% low and 5% (45 cases); Young's modulus 18% low and 21% (29 cases); index 1% high and 3% (34 cases); dielectric constant κ 3% low and 37% (76 cases); Tauc gap 13% low and 23% (31 cases, and 1 with no value). Over amorphous materials of all sorts, they were 1% high and 2% for 50 bond lengths, and 1% high and 13% for 53 coordination numbers. No formation energy or thermal conductivity was compared.", "properties": {"density": {"bar": "met", "least_change_taken_as_resolved": "12%"}, "Young's modulus": {"bar": "missed, with an error in a change of 21% (23% among films), against a bar of 11% and 64% for predicting no change", "least_change_taken_as_resolved": "26%"}, "refractive index": {"bar": "missed, with an error in a change of 4.1% among films, against a bar of 3.5% and 19% for predicting no change", "least_change_taken_as_resolved": "7%"}, "dielectric constant κ": {"bar": "missed, with an error in a change of 37% (45% among films), against a bar of 15% and 90% for predicting no change", "least_change_taken_as_resolved": "57%"}, "Tauc gap": {"bar": "missed, with an error in a change of 23%, against a bar of 9% and 39% for predicting no change", "least_change_taken_as_resolved": "26%"}, "mean bond length": {"bar": "missed, with an error in a change of 2.7% among films, against a bar of 2% and 22% for predicting no change", "least_change_taken_as_resolved": "4%"}, "mean coordination number": {"bar": "missed, with an error in a change of 13% (15% among films), against a bar of 10% and 69% for predicting no change", "least_change_taken_as_resolved": "17%"}}}, "atoms_in_the_cell": {"Mg": 2, "O": 69, "Sc": 3, "Ta": 25}, "density_g_per_cm3": 7.115, "youngs_modulus_gpa": 87.631, "mean_coordination": 5.567, "mean_bond_length_angstrom": 1.978, "formation_energy_ev_per_atom": -3.086, "static_dielectric_constant": 16.1, "refractive_index": 2.068, "tauc_gap_ev": 4.823, "bulk_modulus_gpa": 79.315, "shear_modulus_gpa": 33.298, "electronic_dielectric_constant": 4.11, "hse06_gap_between_levels_at_gamma_ev": 4.703, "failures": [], "structure_from_the_learned_potential": {"cubic_cell_side_angstrom": 11.081, "positions_angstrom": {"Mg": [[7.307, 2.213, 4.381], [3.149, 6.407, 6.789]], "O": [[3.471, 5.113, 1.609], [6.917, 1.034, 2.732], [5.58, 1.113, 10.509], [1.876, 11.012, 4.364], [4.475, 7.04, 8.075], [3.773, 3.395, 10.601], [7.75, 10.826, 8.916], [10.123, 2.606, 1.707], [0.385, 6.668, 1.683], [7.737, 10.235, 0.354], [3.341, 1.99, 5.837], [9.821, 0.201, 7.45], [2.958, 7.792, 5.464], [9.357, 5.861, 7.337], [6.826, 6.245, 6.579], [8.46, 9.253, 5.686], [0.312, 9.687, 9.795], [6.232, 1.658, 7.751], [1.592, 8.776, 3.595], [5.171, 4.033, 8.017], [6.247, 3.69, 10.431], [8.627, 6.945, 4.832], [10.298, 0.597, 4.091], [4.25, 9.424, 3.94], [10.024, 8.209, 7.634], [3.254, 10.58, 6.378], [10.06, 9.218, 3.304], [0.123, 9.666, 5.649], [8.483, 7.228, 1.987], [8.72, 7.907, 10.366], [3.513, 8.144, 1.501], [1.425, 6.477, 7.96], [10.553, 10.843, 1.374], [10.561, 4.251, 9.37], [1.196, 1.473, 2.635], [5.742, 4.214, 2.222], [2.506, 0.26, 10.434], [5.694, 8.728, 10.304], [5.465, 6.276, 10.954], [8.823, 2.551, 8.949], [9.042, 3.064, 4.216], [5.764, 0.426, 5.232], [7.789, 3.672, 6.873], [1.292, 0.867, 7.715], [3.083, 8.865, 9.903], [1.16, 4.443, 0.294], [3.119, 3.541, 3.517], [1.972, 3.881, 8.241], [4.302, 5.189, 5.652], [2.494, 6.072, 3.572], [6.981, 9.372, 3.411], [2.946, 6.013, 10.136], [4.991, 6.681, 3.466], [4.83, 10.492, 8.163], [5.977, 3.713, 4.711], [0.385, 4.289, 3.195], [11.017, 1.651, 10.44], [0.178, 6.76, 10.058], [5.263, 10.588, 1.5], [8.165, 1.039, 5.868], [9.138, 4.749, 0.345], [10.859, 3.198, 6.898], [4.163, 1.008, 3.24], [1.714, 9.032, 7.551], [7.356, 8.321, 8.02], [1.043, 2.444, 5.061], [1.801, 10.271, 1.461], [8.088, 1.97, 0.277], [3.641, 1.714, 8.242]], "Sc": [[3.58, 9.942, 0.541], [9.718, 6.622, 0.522], [2.78, 10.529, 8.566]], "Ta": [[2.619, 1.765, 3.91], [3.39, 7.779, 3.3], [8.126, 1.174, 7.829], [9.524, 4.053, 7.753], [4.293, 7.383, 9.81], [7.451, 9.081, 9.791], [9.633, 10.714, 5.692], [0.542, 10.405, 2.962], [2.025, 9.415, 5.572], [1.469, 5.265, 2.055], [8.495, 8.243, 3.471], [0.436, 8.076, 8.647], [6.052, 4.576, 6.475], [1.355, 5.145, 9.576], [10.631, 2.593, 3.548], [5.553, 10.688, 3.468], [8.394, 7.43, 6.713], [4.999, 2.619, 9.43], [4.522, 4.836, 3.66], [4.999, 4.619, 0.527], [6.838, 0.669, 0.817], [9.645, 3.006, 11.032], [0.659, 0.026, 10.995], [4.735, 0.688, 6.853], [1.719, 2.424, 6.981]]}}, "structure_relaxed_by_dft": {"cubic_cell_side_angstrom": 11.069, "positions_angstrom": {"Mg": [[7.289, 2.205, 4.376], [3.137, 6.392, 6.789]], "O": [[3.472, 5.143, 1.602], [6.924, 1.016, 2.749], [5.571, 1.104, 10.512], [1.891, 10.997, 4.334], [4.473, 7.023, 8.067], [3.767, 3.362, 10.628], [7.744, 10.833, 8.909], [10.093, 2.628, 1.722], [0.397, 6.679, 1.691], [7.75, 10.22, 0.353], [3.352, 1.967, 5.794], [9.817, 0.225, 7.437], [2.949, 7.757, 5.446], [9.322, 5.858, 7.369], [6.811, 6.229, 6.579], [8.451, 9.232, 5.677], [0.326, 9.7, 9.774], [6.212, 1.659, 7.754], [1.592, 8.757, 3.561], [5.148, 4.029, 8.023], [6.239, 3.692, 10.398], [8.626, 6.916, 4.838], [10.297, 0.601, 4.081], [4.211, 9.422, 3.961], [10.017, 8.202, 7.619], [3.27, 10.55, 6.376], [10.035, 9.221, 3.315], [0.142, 9.665, 5.638], [8.472, 7.225, 1.983], [8.704, 7.899, 10.33], [3.527, 8.141, 1.481], [1.429, 6.461, 7.972], [10.544, 10.819, 1.357], [10.562, 4.239, 9.373], [1.17, 1.472, 2.611], [5.738, 4.194, 2.222], [2.54, 0.268, 10.401], [5.657, 8.752, 10.311], [5.492, 6.274, 10.938], [8.813, 2.559, 8.959], [9.027, 3.058, 4.251], [5.742, 0.446, 5.221], [7.778, 3.633, 6.878], [1.288, 0.84, 7.674], [3.038, 8.823, 9.883], [1.144, 4.428, 0.316], [3.106, 3.544, 3.475], [1.968, 3.876, 8.244], [4.286, 5.168, 5.654], [2.517, 6.057, 3.585], [6.943, 9.336, 3.431], [2.969, 5.971, 10.143], [5.008, 6.68, 3.462], [4.803, 10.507, 8.196], [5.965, 3.698, 4.711], [0.383, 4.302, 3.224], [11.037, 1.683, 10.447], [0.192, 6.759, 10.065], [5.287, 10.549, 1.503], [8.139, 1.013, 5.847], [9.123, 4.76, 0.339], [10.866, 3.203, 6.898], [4.153, 1.001, 3.188], [1.709, 9.0, 7.516], [7.32, 8.342, 8.001], [1.055, 2.434, 5.049], [1.824, 10.287, 1.446], [8.087, 1.968, 0.278], [3.606, 1.76, 8.191]], "Sc": [[3.61, 9.937, 0.509], [9.708, 6.635, 0.517], [2.762, 10.486, 8.54]], "Ta": [[2.612, 1.764, 3.875], [3.395, 7.775, 3.285], [8.121, 1.188, 7.806], [9.518, 4.044, 7.754], [4.289, 7.364, 9.808], [7.423, 9.085, 9.781], [9.628, 10.702, 5.68], [0.535, 10.393, 2.945], [2.044, 9.399, 5.539], [1.468, 5.266, 2.066], [8.473, 8.225, 3.484], [0.443, 8.076, 8.645], [6.036, 4.558, 6.477], [1.349, 5.138, 9.576], [10.615, 2.603, 3.555], [5.542, 10.68, 3.467], [8.375, 7.424, 6.716], [4.987, 2.608, 9.434], [4.513, 4.843, 3.66], [4.998, 4.619, 0.532], [6.84, 0.664, 0.823], [9.642, 3.019, 11.017], [0.692, 0.048, 10.985], [4.721, 0.707, 6.849], [1.74, 2.414, 6.975]]}}, "run_times": ["melt and quench on the learned potential PET-MAD-S 1.6 (with VASP's single points, to correct its pressure), 6 runs (97 to 99 atoms): 4,675 to 6,058 s each on 4 vCPUs (Intel Xeon).", "r²SCAN+rVV10 relaxation in VASP, 6 runs (97 to 99 atoms): 393 to 3,714 s each on 16 vCPUs (AMD EPYC, Intel Xeon).", "r²SCAN response to a field in VASP, 4 runs (97 to 99 atoms): 1,212 to 2,740 s each on 16 vCPUs (AMD EPYC, Intel Xeon).", "r²SCAN+rVV10 force constants in VASP, 4 runs (97 to 99 atoms): 459 to 1,140 s each on 16 vCPUs (AMD EPYC).", "r²SCAN+rVV10 elastic constants in VASP, 6 runs (97 to 99 atoms): 741 to 1,025 s each on 16 vCPUs (AMD EPYC).", "HSE06 levels in VASP, 4 runs (97 to 99 atoms): 146 to 373 s each on 16 vCPUs (AMD EPYC, Intel Xeon).", "r²SCAN optical spectrum in VASP, 4 runs (97 to 99 atoms): 588 to 703 s each on 16 vCPUs (AMD EPYC, Intel Xeon).", "r²SCAN response to a field in VASP (again, by damped steps, as the Born charges had missed their sum rule) (97 atoms): 2,419 s on 16 vCPUs (AMD EPYC)."]}